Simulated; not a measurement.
{"material": "amorphous Si₇₅B₂₅ oxynitride with 47% N", "nominal_atomic_percent": {"B": 9.93, "N": 28.34, "O": 31.95, "Si": 29.78}, "how_its_cells_were_made": "The learned potential PET-MAD-S 1.6 cooled 6 melts of about 98 atoms (starting temperature 4100 to 4500 K) at 110 to 120 K/ps, with its pressure corrected to DFT's, to 45% of their starting temperature, and then to 300 K in a few ps. VASP, in r²SCAN+rVV10 without spin, then relaxed each glass's atoms and volume at 0 K. Springs kept the hot anions from pairing. So fast a quench leaves more disorder than a real glass has, and the composition may really crystallise or unmix.", "caution": "Some of these results are doubtful; see the notes after them.", "cell": "Number 3 of 6. One cell's values scatter about the glass's.", "atoms_in_the_cell": {"B": 10, "N": 28, "O": 31, "Si": 29}, "structure": {"method": "A learned potential's quench, last relaxed in r²SCAN+rVV10 by our DFT code.", "cubic_cell_side_angstrom": 10.754, "positions_angstrom": {"B": [[4.4, 0.86, 1.08], [6.75, 8.89, 0.85], [6.46, 0.78, 3.19], [9.22, 1.31, 5.62], [8.84, 10.38, 0.94], [6.8, 9.28, 9.08], [4.35, 9.47, 9.22], [10.52, 7.7, 3.71], [4.74, 7.21, 4.81], [2.95, 5.55, 0.51]], "N": [[1.88, 6.25, 10.61], [1.16, 7.81, 3.95], [1.49, 8.96, 10.24], [10.31, 7.76, 8.86], [6.2, 4.35, 7.11], [3.67, 10.39, 0.98], [1.28, 1.92, 7.59], [9.77, 0.35, 6.47], [7.98, 9.03, 8.24], [6.9, 1.98, 2.68], [3.53, 1.73, 1.9], [0.98, 9.81, 7.67], [5.18, 3.66, 1.07], [4.74, 5.78, 5.11], [5.6, 9.99, 8.78], [5.98, 10.45, 3.67], [8.26, 6.55, 2.15], [10.17, 2.17, 10.1], [10.11, 6.33, 4.12], [8.63, 2.15, 4.89], [3.47, 3.57, 6.3], [10.04, 4.75, 0.3], [4.47, 1.66, 7.38], [4.04, 8.29, 10.05], [9.85, 10.12, 10.67], [10.14, 7.64, 0.96], [7.92, 9.42, 1.51], [2.42, 4.38, 1.16]], "O": [[4.39, 3.79, 9.07], [1.45, 0.88, 9.89], [8.55, 3.95, 8.79], [6.45, 5.11, 9.7], [7.95, 6.31, 7.72], [2.07, 0.81, 5.7], [6.32, 3.59, 4.58], [3.6, 7.92, 4.55], [8.53, 4.15, 3.17], [4.24, 5.82, 0.16], [7.15, 0.67, 7.31], [7.71, 3.01, 0.31], [5.91, 7.91, 4.84], [3.56, 3.9, 3.53], [6.79, 8.66, 10.28], [9.65, 8.7, 3.39], [2.37, 10.12, 3.29], [7.74, 9.56, 5.57], [1.93, 5.33, 5.05], [5.65, 8.54, 1.56], [9.12, 0.87, 1.45], [5.66, 1.11, 0.57], [3.33, 10.24, 8.7], [1.37, 3.78, 9.53], [5.18, 10.08, 6.16], [0.95, 0.81, 1.59], [7.55, 5.81, 4.92], [2.23, 7.46, 8.17], [3.14, 7.97, 1.97], [8.34, 6.68, 10.12], [0.42, 7.16, 6.41]], "Si": [[8.89, 8.17, 2.07], [7.3, 4.92, 8.33], [9.21, 6.24, 0.67], [10.59, 8.61, 10.39], [4.76, 3.4, 7.5], [6.25, 4.96, 5.45], [5.09, 4.56, 10.35], [0.83, 6.48, 4.99], [2.47, 0.37, 2.01], [0.87, 2.29, 9.18], [6.18, 9.5, 5.01], [10.5, 0.87, 0.48], [9.07, 3.46, 10.27], [0.76, 0.46, 6.75], [8.58, 5.71, 3.64], [2.58, 8.5, 3.43], [3.64, 3.43, 1.97], [2.84, 1.96, 6.67], [1.04, 4.75, 0.07], [8.64, 7.44, 8.68], [2.47, 7.62, 9.78], [6.42, 2.47, 1.13], [7.65, 2.98, 3.87], [3.41, 4.66, 4.97], [4.15, 8.75, 0.96], [8.22, 10.21, 6.96], [1.8, 10.21, 9.15], [5.53, 0.3, 7.41], [0.78, 8.05, 7.69]]}}, "density": {"method": "The volume that VASP's r²SCAN+rVV10 gave after the learned potential's quench.", "known_error": "It was 4% from the measured density (root mean square) in 45 oxide glasses and dense films.", "g_per_cm3": 2.42}, "thermal_conductivity": {"method": "Calculated by the harmonic theory of Allen and Feldman, in r²SCAN+rVV10 without spin, by our plane-wave PAW DFT code. That relaxed the cell's atoms again at its volume, to 0.003 eV/Å, and found its force constants by perturbation theory, at 500 eV and Γ. They were interpolated to 4×4×4 wavevectors, with the long-ranged forces of the Born charges. A mode's diffusivity sums its couplings to the others by the heat flux, and we gave that sum's delta function a Gaussian's standard deviation of 1.9 meV, which is four spacings of the lower half of the modes. The modes have Bose–Einstein statistics, and the structure is frozen at every temperature. Anharmonicity, the long free paths of sound waves, any electrons' heat and a film's interfaces are left out.", "known_error": "It usually reads low, and it failed its check on films. For about 55 bulk oxide glasses at room temperature, it gave a median 0.8 of the measured value, and 0.65 to 1.1 for eight in ten. About a quarter of those were measured as diffusivities, which we multiplied by our own heat capacities. For 19 oxide and nitride films the median was 0.8 too, but that range was 0.5 to 1.6, and it predicted the changes between one laboratory's films no better than assuming none. In–Zn and In–Ga–Zn oxides read 0.45 to 0.75, and no oxide of Hf or Zr could be checked. Other temperatures are nearly unchecked, and the cold values can be much lower still, as Si₃N₄'s was at 100 K.", "at_300_k_w_per_m_k": 1.0, "along_x_y_and_z_at_300_k_w_per_m_k": [1.11, 1.07, 0.82], "by_temperature_w_per_m_k": {"100 K": 0.429, "150 K": 0.637, "200 K": 0.793, "250 K": 0.911, "300 K": 1.0, "400 K": 1.13, "500 K": 1.21, "600 K": 1.26}}, "dielectric_response": {"method": "Perturbation theory in r²SCAN+rVV10 by our DFT code, on a shifted 2×2×2 mesh, with the ions' part from the harmonic modes at Γ. One soft mode can dominate that part in a cell.", "known_error": "These weren't themselves checked against measurements. In 356 oxide cells both constants were a median 2% above those of a method in VASP, whose static constant erred by about 25% against measured oxides. That one was 1.6 to 1.8 times too high for five of nine films with much La or Zr, and only 0.4 to 0.6 of the four highest measured constants, those of Nb₂O₅, SrTa₂O₆, LaLuO₃ and a bismuth borate.", "electronic_dielectric_constant": 2.82, "static_dielectric_constant": 5.06, "mean_born_charges_e": {"B": 1.87, "N": -2.06, "O": -1.76, "Si": 3.22}}, "notes_on_the_results": {"caution": ["In this cell, as last relaxed in r²SCAN+rVV10 by our DFT code, boron has only two neighbours within 2 Å at 2 of 10 sites. The learned potential's fast quench often leaves such atoms, which a real glass needn't have. In r²SCAN+rVV10, cells with them typically have a harmonic mode at 1,800 to 2,100 cm⁻¹, which cells without them lack."]}, "run_times": ["r²SCAN+rVV10 relaxation, perturbation theory with a field and Allen–Feldman sums in our DFT code (98 atoms): 311 s on 16 vCPUs (AMD EPYC)."]}